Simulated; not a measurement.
{"formula": "Sn3N4", "space_group": "Fd-3m", "property": "relaxed structure and formation energy", "method": {"name": "r²SCAN", "program": "dft", "known_error": "On compounds other than oxides and halides in our tests, it missed measured formation enthalpies by 0.06 eV per atom and volumes by 1.6% on average. Its competing phases and elements may have used one too. Put on one zero, their energies agreed within 0.13 meV per atom in nine of ten, but about one magnetic run in fifty ended in another state."}, "notes": ["A learned potential took the relaxation's first steps, and DFT finished it. No distortion of lower symmetry was looked for, except any that an order of spins or orbitals brings, so the crystal may be unstable against one.", "The values with spin–orbit coupling rest on a further run, with no atom moved. All the others leave it out.", "The hull is built from a list of measured and predicted phases of these elements, in the same method. Most of those were relaxed by a learned potential and then loosely by DFT, which in a few left the potential's cell as it was.", "A label such as Sn1 counts that element's sites, in the structure's order.", "The formation energy is relative to grey Sn and N₂ molecules.", "Our list of phases has no other structure of this formula, so none was compared."], "values": {"formation_energy_eV_per_atom": 0.08, "energy_above_hull_meV_per_atom": 89, "cohesive_energy_eV_per_atom": 4.05, "band_gap_eV": 0.92, "gap_is_direct": true, "least_direct_gap_eV": 0.92, "density_g_per_cm3": 7.42, "volume_Å3_per_atom": 13.18, "magnetic_order": "none", "formation_energy_with_spin_orbit_eV_per_atom": 0.088, "band_gap_with_spin_orbit_eV": 0.92, "least_direct_gap_with_spin_orbit_eV": 0.92, "dimensions_of_bonding": 3, "is_polar": false, "nearest_neighbours_Å": {"Sn–N": 2.1}, "neighbours": {"Sn1": "4 N at 2.10 Å [SnN₄ tetrahedron]", "Sn2": "6 N at 2.18 Å [SnN₆ octahedron, angles 86 to 94°]", "N": "4 Sn (1 at 2.10 and 3 at 2.18 Å)"}, "shortest_distances_of_other_pairs_Å": {"Sn–Sn": 3.19}, "lowest_mixture_of_other_formulas": [{"formula": "N2", "space_group": "Pa-3", "share_of_atoms": 0.571, "formation_energy_eV_per_atom": -0.016, "structure_is_from": "the Materials Project"}, {"formula": "Sn", "share_of_atoms": 0.429}], "energy_above_that_mixture_meV_per_atom": 89}, "measured": ["The measured band gap is 1.6 ± 0.2 eV, at an unstated temperature, by x-ray emission and absorption spectroscopy, taken here to be of the form with space group Fd-3m (Boyko, thesis, 2013).", "The measured optical gap is 1.6 eV, at an unstated temperature, from the onset of optical absorption, on a polycrystalline film, taken here to be of the form with space group Fd-3m (Caskey et al., Journal of Materials Chemistry C, 2015).", "Another published value of the optical gap is about 1.3 eV, at room temperature, from the onset of absorption, on a nanocrystalline powder, taken here to be of the form with space group Fd-3m (Kearney et al., Angewandte Chemie International Edition, 2018).", "The measured bulk modulus is 191.8 GPa, by x-ray diffraction under pressure, on a nanocrystalline powder (Kearney et al., Angewandte Chemie International Edition, 2018).", "Another published value of the bulk modulus is 158 ± 11 GPa, by x-ray diffraction under pressure, on a powder (Zerr et al., EUROfusion Preprint WP17ER-PR(18) 20925, 2018).", "The measured slope of the bulk modulus with pressure is 3.97, by x-ray diffraction under pressure, on a nanocrystalline powder (Kearney et al., Angewandte Chemie International Edition, 2018).", "The measured hardness is 11 GPa, a Vickers hardness, under 1 N, on a polycrystal (assessed by Zerr, Science and Technology of Advanced Materials, 2026).", "A measured gap includes the effects of vibrations and of spin–orbit coupling, which usually narrow it, and an optical one is lower again by the exciton's binding. Where the gap is indirect, a value that isn't said to be direct or indirect may be the lowest direct gap.", "Measured: band gap 1.55 eV (γ, spinel).", "Measured: band gap 1.6 eV (γ, spinel, direct, approximate).", "Measured: density 7.42 g/cm³ (γ, spinel)."], "structure": {"origin_choice": 2, "cell": {"a": 9.037}, "sites": [["Sn", "8a", 0.125, 0.125, 0.125], ["Sn", "16d", 0.5, 0.5, 0.5], ["N", "32e", 0.259, 0.259, 0.259]], "relaxed_in": "r²SCAN", "before_relaxation": {"source": "a calculated one from the Materials Project", "space_group": "Fd-3m", "origin_choice": 2, "cell": {"a": 9.048}, "sites": [["Sn", "8a", 0.125, 0.125, 0.125], ["Sn", "16d", 0.5, 0.5, 0.5], ["N", "32e", 0.259, 0.259, 0.259]]}}, "notes_on_the_results": {"notes": ["Through its 4 N, Sn1 shares corners with 12 Sn (Sn–N–Sn 122°). Through its 6 N, Sn2 shares edges with 6 Sn, and corners with 6 Sn (Sn–N–Sn 122°).", "The relaxed crystal is itself among the listed phases, one from the Materials Project, and the Materials Project or the COD lists a sample in its space group.", "No moments survive from a start with parallel spins.", "The band gap is direct, at Γ.", "At its size, the gap in r²SCAN is typically 20 to 40% too narrow, by our tests, and can be under half the real one."]}, "run_times": {"relaxation_and_ground_state": ["r²SCAN single point, 3 runs (14 atoms): from 6 s (4×4×4 k-mesh) to 9 s (6×6×6 k-mesh) on 4 vCPUs (AMD EPYC), summing to 22 s.", "r²SCAN relaxation (14 atoms, 5×5×5 k-mesh, 2 steps): 5 s on 4 vCPUs (AMD EPYC).", "r²SCAN single point with band energies, 2 runs (14 atoms, 5×5×5 k-mesh): 6 s (bands at 9 k-points) and 9 s (bands at 47 k-points) on 4 vCPUs (AMD EPYC).", "r²SCAN+SOC single point with band energies (14 atoms, 4×4×4 k-mesh, bands at 7 k-points): 13 s on 4 vCPUs (AMD EPYC).", "Together these used 3.7 vCPU-minutes."]}}